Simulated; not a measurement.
{"formula": "CsNaSnBr6", "space_group": "P312", "property": "orbital make-up of the electronic states", "method": {"name": "r²SCAN+rVV10, with Löwdin's projections of the states", "program": "our DFT code", "known_error": "In our tests on 61 crystals, our DFT code and VASP agreed within 0.05 eV on a centre and 1 point on a share nine times in ten, but another choice of orbitals often changes a share by 10 to 60% of itself, and typically moves a centre by 0.1 eV, or by 0.3 for an early metal's d and 0.7 for a metal's p."}, "notes": ["Our DFT code projects the states on free atoms' orbitals, made orthogonal by Löwdin's method, and our own script averages over energy, so counts and shares are approximate.", "A shell's centre is the mean energy of the middle 80% of its filled states, over all its element's atoms, and its marks are the means around their 10% and 90% points. Its count includes its share of the bonds, so a formally empty shell has one too.", "Energies are from the valence-band top, and states are counted down to −17 eV. A shell may have gaps between its marks, so its centre is a mean and needn't be a level. Weight in a distant band can pull a mark far out, and the centre too.", "The shares of the highest filled and the lowest empty state are means over any states that are degenerate with them. Those within 0.3 eV can differ, since a flatter band nearby can outweigh that state.", "The rest of the states lies in shells that aren't named, such as most elements' outer s, or in no orbital, as between the atoms. Most metals' empty p shells aren't projected on, so their neighbours' counts and shares take in part of that weight.", "The empty d shell of Cs isn't projected on, so the other atoms' shares take in part of that weight.", "These states are calculated without spin–orbit coupling, which would split Br 4p, Cs 5p and Sn 5p.", "The remaining notes are on the crystal's structure and ground state.", "The gap of a halide in r²SCAN+rVV10 is typically 25 to 35% too narrow, by our tests."], "structure": {"cell": {"a": 7.201, "c": 7.885}, "sites": [["Cs", "1a", 0, 0, 0], ["Na", "1d", "1/3", "2/3", 0.5], ["Sn", "1f", "2/3", "1/3", 0.5], ["Br", "6l", 0.378, 0.03, 0.694]], "relaxed_in": "r²SCAN+rVV10", "starting_structure": "a calculated one from the Alexandria database"}, "values": {"filled_shells": {"Cs 5p": {"electrons_per_atom": 6.0, "centre_eV": -6.5, "lower_mark_eV": -6.6, "upper_mark_eV": -6.2}, "Sn 5s": {"electrons_per_atom": 1.2, "centre_eV": -7.09, "lower_mark_eV": -14.0, "upper_mark_eV": -6.0}, "Sn 5p": {"electrons_per_atom": 1.9, "centre_eV": null, "lower_mark_eV": null, "upper_mark_eV": -2.8}, "Br 4p": {"electrons_per_atom": 5.5, "centre_eV": -0.97, "lower_mark_eV": -2.9, "upper_mark_eV": -0.1}}, "shares_within_0.3_eV_of_the_valence_band_top_percent": {"Br 4p": 99, "the rest": 1}, "shares_within_0.3_eV_of_the_conduction_band_bottom_percent": {"Br 4p": 55, "Sn 5s": 38, "the rest": 7}, "shares_of_the_highest_filled_state_percent": {"Br 4p": 100}, "shares_of_the_lowest_empty_state_percent": {"Br 4p": 49, "Sn 5s": 35, "the rest": 16}}, "ground_state": {"method": "r²SCAN+rVV10", "program": "our DFT code", "energy_above_hull_meV_per_atom": 78, "magnetic_order": "none"}, "notes_on_the_results": {"notes": ["Part of Sn 5p lies far down, among the s bands, which pull its lower mark down to −13.5 eV, and can pull its centre too, which comes out at −5.51 eV, so neither is given as a value.", "The highest energy at which Cs 5p holds most of the states is −6.43 eV, and the next band begins 0.20 eV above that."]}, "run_times": {"this_property": ["Our DFT code, r²SCAN+rVV10 single point with density of states (9 atoms, 4×4×4 k-mesh, 567-point k-mesh for the density of states): 30 s on 16 vCPUs (Intel Xeon)."]}}